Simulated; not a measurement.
{"formula": "Nd10OSe14", "space_group": "I4_1/acd", "property": "relaxed structure and ground state", "method": {"name": "RPBE", "program": "our DFT code", "in_general": "The crystal is relaxed with density functional theory in our DFT code, a plane-wave PAW code, using RPBE, a GGA functional, with spin. DFT starts from a learned potential's guess (PET-MAD or PET-OMat) where that lies near the starting structure, and from the starting structure too where the guess goes far. A few collinear magnetic orders are tried wherever a moment survives, and the relaxation keeps the starting symmetry unless such an order lowers it. All this is at 0 K, for perfectly ordered crystals, without zero-point energy, spin–orbit coupling, a Hubbard U or long-range dispersion forces.", "caveats": ["Holding 4f in the core can leave false steps in formation energy against La and Lu, which keep it in the valence. We haven't measured them in RPBE. A frozen 4f shell overstates the lanthanides' contraction. In our r²SCAN tests against measured cells, insulators' volumes were typically 2% too large with Pr or Nd and 1 to 2% too small with Dy to Tm, against 0.5% too large with Y, La or Lu.", "Our PAW files hold the 4f electrons of Nd in the core, as those of a trivalent ion, so its 4f moments and levels are left out unless a method treats that shell by name."]}, "notes": ["Nd is calculated as trivalent, with its 4f electrons held in the core, so their moment and levels are left out. Its PAW file is pslibrary's, regenerated by Quantum ESPRESSO 7.5's atomic code with an added f projector that was set by agreement with VASP.", "Holding 4f in the core can leave false steps in formation energy against La and Lu, which keep it in the valence. We haven't measured them in RPBE. A frozen 4f shell overstates the lanthanides' contraction. In our r²SCAN tests against measured cells, insulators' volumes were typically 2% too large with Pr or Nd and 1 to 2% too small with Dy to Tm, against 0.5% too large with Y, La or Lu."], "structure": {"origin_choice": 2, "cell": {"a": 15.932, "c": 21.056}, "sites": [["Nd", "16f", 0.1353, 0.3853, 0.125], ["Nd", "32g", 0.0066, 0.1208, 0.8098], ["Nd", "32g", 0.1278, 0.0279, 0.0471], ["O", "8a", 0, 0.25, 0.375], ["Se", "16e", 0.3505, 0, 0.25], ["Se", "32g", 0.0247, 0.1174, 0.5037], ["Se", "32g", 0.0374, 0.0697, 0.172], ["Se", "32g", 0.1551, 0.0735, 0.9064]], "relaxed_in": "RPBE", "starting_structure": "a measured one from the Crystallography Open Database", "before_relaxation": {"space_group": "I4_1/acd", "origin_choice": 2, "cell": {"a": 15.598, "c": 20.629}, "sites": [["Nd", "16f", 0.1338, 0.3838, 0.125], ["Nd", "32g", 0.0046, 0.1208, 0.8093], ["Nd", "32g", 0.1296, 0.0269, 0.0474], ["O", "8a", 0, 0.25, 0.375], ["Se", "16e", 0.354, 0, 0.25], ["Se", "32g", 0.0225, 0.1188, 0.5024], ["Se", "32g", 0.0388, 0.0706, 0.1716], ["Se", "32g", 0.157, 0.0711, 0.9073]]}}, "values": {"volume_Å3_per_atom": 26.72, "density_g_per_cm3": 6.37, "formation_energy_eV_per_atom": -1.901, "band_gap_eV": 1.5, "least_direct_gap_eV": 1.54, "magnetic_order_without_4f_moments": "none"}, "measured": ["The calculation began from the structure of COD 1508489 (Weber et al., Crystals, 2012, doi:10.3390/cryst2031136)."], "notes_on_the_results": {"notes": ["Relaxed Nd₁₀OSe₁₄: space group I4_1/acd, 100 atoms in the primitive cell, 26.72 Å³ per atom, 6.37 g/cm³", "Neighbours: Nd1 has 8 Se at 3.01 to 3.21 Å. Nd2 has 1 O at 2.48 Å and 7 Se at 2.93 to 3.57 Å [1 more Se at 4.11 Å]. Nd3 has 8 Se (7 at 2.96 to 3.13 and 1 at 3.67 Å) and 1 Nd at 3.91 Å. O has 4 Nd at 2.48 Å. Se1 has 6 Nd (2 at 2.99, 2 at 3.21 and 2 at 3.24 Å). Se2 has 5 Nd (4 at 2.93 to 3.10 and 1 at 3.57 Å). Se3 has 5 Nd at 3.01 to 3.14 Å. Se4 has 6 Nd (5 at 3.03 to 3.21 and 1 at 3.67 Å).", "Formation energy: −1.901 eV per atom, from double hcp Nd (space group P6_3/mmc), O₂ molecules and trigonal Se (space group P3_121).", "Magnetism: no moments survive from a start with parallel spins. Nd's 4f moment is left out, since its 4f electrons are held in the core.", "Band gap (RPBE): 1.50 eV, indirect, from Γ to a point near k = (0, 0, 0.67). At their nearest, the two edges' k-points lie 0.20 Å⁻¹ apart. The least direct gap is 1.54 eV, at Γ. Here k is in the reciprocal axes of the conventional cell."]}, "run_times": {"this_calculation": ["The learned potential PET-OMat, first guess at the structure, which DFT may not use (100 atoms): 11 s on 4 vCPUs (AMD EPYC).", "Our DFT code, RPBE single point, 2 runs (100 atoms): 2.5 min (16 k-points) and 3.6 min (4 k-points, spin-polarised) on 16 vCPUs (AMD EPYC).", "Our DFT code, RPBE relaxation (100 atoms, 4 k-points, 8 steps): 8.7 min on 16 vCPUs (AMD EPYC).", "Our DFT code, RPBE single point with band energies, 2 runs (100 atoms, 4 k-points): 6.6 min (bands at 9 k-points) and 18 min (bands at 25 k-points) on 16 vCPUs (Intel Xeon).", "Together these used 11 vCPU-hours."]}}